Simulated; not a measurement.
{"material": "amorphous SiO₂/largely crystalline HfO₂ with an oxide layer of 75% Sn and 25% Ag", "family": "dipole layers between amorphous silica and largely crystalline hafnia", "design": {"dopant": "Sn", "codopant": "Ag", "share": 25}, "added_cations_1e14_per_cm2": {"Ag": 1.81, "Sn": 5.44}, "method": "Learned potentials made this structure. NEP89 quenched the two films, and PET-MAD relaxed them, and then, with every mass set to 25 u, melted the middle of the stack at 5000 K, held it at 3200 K for 4.5 ps, cooled it to 1400 K in 9 ps and then to 100 K, and relaxed it. r²SCAN at 500 eV (PAW, Γ point, dipole correction) then relaxed it for up to 12 steps, towards 0.12 eV/Å. Atoms tagged 0 stayed where the potentials put them, and those tagged 2 moved as one body. The undoped stacks' and crystalline oxides' values were calculated beforehand in the DFT code, with the same PAW files. A threshold shift is the vacuum step of a blank, which is the same stack with a layer of HfO₂, less this stack's.", "check_against_measurements": "This method missed its check: for six elements, differences between mean shifts were 0.32 V off, where 0.25 was allowed and predicting no change gives 0.44. That supports a large change's direction, and not its size. The other quantities are unchecked. No measured shift was compared for Ag. No measured shift was compared for Sn.", "limits": "There is no silicon channel, gate metal or fixed charge, and the layer was put at the interface by hand. The potentials have no explicit long-range electrostatics. PET-MAD's energies favour large dipoles more than r²SCAN's do, so it probably exaggerates differences between layers. The slab's free faces can set its gap. The melt's height is fixed by an assumed volume for each oxide, which the added thickness mostly repeats.", "note": "This is one small glass. Its step scatters from glass to glass by 0.6 to 1.2 V, depending on the layer, so only the mean of many is a prediction. A state's shares are as the DFT code divides it among the atoms, and another division would give other shares.", "zero_of_the_shifts": "The blank only adds HfO₂ to HfO₂, which should shift nothing, yet its vacuum step lies 0.26 ± 0.05 V from that of the stack with no layer, for an unknown cause. So the zero of these shifts is unsure by about that much, and those from the blank were mostly more negative than the measured ones. This layer's mean shift is negative from the blank and positive from the stack with no layer, so the calculation doesn't show which way it moves a threshold.", "threshold_shift_of_all_cells_V": {"mean": -0.268, "standard_error": 0.071, "cells": 116, "mean_from_the_stack_with_no_layer": 0.018}, "r2SCAN": {"vacuum_step_hafnia_less_silica_eV": -1.453, "slab_gap_eV": 2.094, "highest_filled_state_shares": {"O": 0.55, "Si": 0.0, "Hf": 0.02, "Sn": 0.0, "Ag": 0.42}, "lowest_empty_state_shares": {"O": 0.53, "Si": 0.0, "Hf": 0.03, "Sn": 0.39, "Ag": 0.04}, "threshold_shift_V": -0.408, "largest_force_left_eV_per_angstrom": 0.059, "dopants": {"Ag": {"effective_coordination_number": 2.88, "oxygen_bond_angstrom": 2.296, "share_of_its_oxygens_on_Si": 0.4, "share_of_its_oxygens_on_Hf": 0.6}, "Sn": {"effective_coordination_number": 5.27, "oxygen_bond_angstrom": 2.047, "share_of_its_oxygens_on_Si": 0.08, "share_of_its_oxygens_on_Hf": 0.81}}, "Si_O_Si_bridges": 46, "oxygens_on_one_Si": 4, "O_O_bonds": 0}, "structure_from_the_learned_potentials": {"cell_angstrom": [10.5, 10.5, 29.0], "elements": "O O O O Si O Si O O O O O Si O O Si Si Si O Si Si O O O Si O Si O O Si O O O Si O O O O O Si Si O O Si O O O O O Si Si O O O O O O Si Si O Si O O O Si Si O O Si O O Si O Hf Hf O O O O O O O O O O O O Hf O O Hf Hf O O O Hf Hf O O Hf O Hf Hf O Hf Hf Hf Hf O O Hf O Hf O O O O O O O O O O Hf O O O O Hf Hf Hf Hf O O O O Hf O Hf O O Hf O O Sn O O O Sn Sn Ag O O O Ag O Sn O O O O Sn O O Sn", "tags": "010011110010000101000110111100010010000011101100100010111111000110101101212112222211122112221222111211121121112222121111211121222112122222212111111111111111111111111", "positions_angstrom": [[7.958, 3.794, 7.572], [6.044, 8.432, 9.976], [5.118, 6.359, 5.272], [9.864, 5.05, 6.022], [2.87, 9.754, 9.446], [0.786, 2.875, 9.692], [3.379, 4.532, 10.834], [6.058, 10.035, 11.967], [9.252, 0.925, 7.724], [0.346, 1.408, 5.591], [4.807, 4.065, 11.514], [6.62, 9.999, 7.586], [1.799, 3.466, 8.535], [5.679, 4.941, 7.361], [5.818, 0.955, 5.413], [0.129, 7.626, 12.04], [1.825, 1.175, 6.268], [5.891, 8.434, 11.601], [1.164, 7.209, 6.479], [4.845, 2.131, 5.964], [5.746, 4.946, 5.728], [6.493, 3.575, 9.629], [6.623, 2.175, 11.854], [1.703, 10.051, 6.274], [0.925, 1.428, 10.456], [4.524, 7.83, 12.271], [8.037, 6.294, 11.637], [7.361, 4.81, 11.821], [5.318, 7.782, 7.602], [0.31, 5.913, 7.053], [3.46, 8.271, 5.927], [9.918, 0.617, 14.551], [8.858, 8.914, 8.753], [5.643, 9.071, 8.535], [2.858, 8.842, 10.752], [2.117, 8.838, 8.353], [7.311, 4.863, 5.264], [4.976, 3.59, 5.212], [1.847, 2.175, 7.556], [2.095, 8.552, 6.754], [9.373, 7.486, 9.324], [8.245, 9.097, 14.59], [7.642, 0.506, 9.966], [9.296, 1.217, 6.094], [9.521, 6.428, 12.314], [3.171, 3.882, 9.338], [4.357, 10.012, 8.853], [9.771, 6.56, 8.079], [8.222, 6.606, 10.058], [6.4, 3.652, 8.045], [5.002, 7.804, 6.002], [8.697, 2.614, 5.518], [0.042, 7.806, 10.414], [8.28, 0.032, 5.545], [10.198, 0.42, 10.07], [8.42, 0.332, 12.506], [3.362, 6.154, 10.669], [8.976, 0.048, 9.078], [7.205, 0.641, 11.528], [1.689, 7.266, 12.404], [6.719, 10.214, 5.949], [3.318, 1.574, 5.69], [5.481, 2.404, 7.474], [1.038, 1.597, 12.051], [9.248, 10.004, 13.642], [8.514, 4.124, 6.076], [2.246, 0.675, 9.838], [6.064, 8.851, 5.324], [6.348, 3.684, 11.211], [7.067, 7.481, 12.206], [1.253, 4.799, 7.786], [3.08, 7.479, 11.557], [6.299, 2.426, 21.964], [8.368, 7.731, 16.125], [7.764, 2.424, 23.357], [5.064, 0.903, 16.066], [4.901, 4.215, 20.018], [1.046, 5.927, 21.967], [1.047, 9.431, 21.964], [1.049, 2.43, 21.974], [9.022, 9.44, 21.766], [3.81, 7.68, 23.723], [7.088, 5.674, 18.719], [9.774, 4.181, 19.895], [4.316, 5.986, 17.993], [6.616, 4.172, 23.786], [3.773, 9.441, 21.768], [9.84, 2.015, 15.98], [7.641, 7.782, 19.952], [3.809, 4.178, 23.734], [5.186, 7.675, 22.258], [7.769, 5.924, 23.356], [7.916, 8.955, 17.738], [1.372, 7.679, 23.776], [9.025, 2.428, 21.775], [5.18, 0.677, 22.256], [3.605, 2.354, 19.786], [0.029, 9.381, 18.059], [2.394, 4.068, 20.04], [10.43, 0.68, 22.259], [4.969, 0.788, 20.153], [6.25, 7.718, 18.418], [8.9, 9.356, 19.536], [6.622, 7.675, 23.782], [3.256, 5.954, 19.751], [3.162, 1.702, 16.541], [7.769, 9.428, 23.353], [0.935, 3.857, 18.436], [7.672, 0.504, 19.402], [5.203, 4.401, 16.108], [2.519, 5.927, 23.353], [6.296, 9.426, 21.968], [2.517, 2.428, 23.361], [9.056, 4.179, 23.73], [4.69, 2.407, 17.99], [1.365, 0.677, 23.785], [10.138, 0.577, 20.141], [4.864, 7.637, 20.073], [10.209, 7.673, 20.109], [1.117, 1.204, 16.43], [9.056, 0.676, 23.731], [9.521, 6.797, 17.756], [10.211, 4.112, 16.783], [8.859, 6.114, 19.604], [6.613, 0.677, 23.782], [2.954, 10.402, 17.72], [3.807, 0.68, 23.73], [1.368, 4.181, 23.788], [10.434, 7.68, 22.254], [8.727, 2.213, 19.666], [3.821, 9.596, 19.54], [10.433, 4.176, 22.262], [2.516, 7.965, 19.23], [9.023, 5.93, 21.77], [9.061, 7.681, 23.723], [3.776, 5.925, 21.77], [2.518, 9.432, 23.351], [3.774, 2.432, 21.776], [5.181, 4.173, 22.261], [7.142, 2.872, 18.591], [6.297, 5.923, 21.971], [6.38, 0.98, 17.728], [2.279, 4.968, 14.447], [6.572, 7.152, 16.464], [3.435, 5.356, 16.142], [1.36, 5.787, 18.85], [2.403, 0.496, 20.145], [3.057, 2.108, 14.516], [1.106, 0.498, 18.534], [0.916, 7.552, 18.089], [5.316, 2.15, 14.009], [1.758, 6.696, 16.354], [7.952, 1.377, 16.524], [10.064, 2.092, 18.194], [6.371, 10.143, 14.966], [2.109, 2.22, 18.456], [1.725, 2.966, 13.349], [5.433, 9.564, 18.229], [2.438, 3.852, 16.899], [10.226, 8.958, 12.856], [0.056, 3.393, 14.381], [5.754, 4.294, 18.107], [9.53, 6.529, 15.042], [2.23, 4.105, 11.844], [0.452, 5.263, 15.319]]}, "structure_after_r2SCAN": {"cell_angstrom": [10.5, 10.5, 29.0], "elements": "O O O O Si O Si O O O O O Si O O Si Si Si O Si Si O O O Si O Si O O Si O O O Si O O O O O Si Si O O Si O O O O O Si Si O O O O O O Si Si O Si O O O Si Si O O Si O O Si O Hf Hf O O O O O O O O O O O O Hf O O Hf Hf O O O Hf Hf O O Hf O Hf Hf O Hf Hf Hf Hf O O Hf O Hf O O O O O O O O O O Hf O O O O Hf Hf Hf Hf O O O O Hf O Hf O O Hf O O Sn O O O Sn Sn Ag O O O Ag O Sn O O O O Sn O O Sn", "tags": "010011110010000101000110111100010010000011101100100010111111000110101101212112222211122112221222111211121121112222121111211121222112122222212111111111111111111111111", "positions_angstrom": [[7.958, 3.794, 7.572], [6.045, 8.435, 9.973], [5.118, 6.359, 5.272], [9.864, 5.05, 6.022], [2.876, 9.745, 9.442], [0.792, 2.866, 9.688], [3.413, 4.546, 10.787], [6.093, 10.037, 11.97], [9.252, 0.925, 7.724], [0.346, 1.408, 5.591], [4.825, 4.075, 11.483], [6.62, 9.999, 7.586], [1.799, 3.466, 8.535], [5.679, 4.941, 7.361], [5.818, 0.955, 5.413], [0.171, 7.582, 11.988], [1.825, 1.175, 6.268], [5.904, 8.444, 11.595], [1.164, 7.209, 6.479], [4.845, 2.131, 5.964], [5.746, 4.946, 5.728], [6.509, 3.571, 9.624], [6.676, 2.187, 11.851], [1.703, 10.051, 6.274], [0.958, 1.409, 10.427], [4.536, 7.838, 12.26], [8.039, 6.301, 11.617], [7.367, 4.819, 11.816], [5.318, 7.782, 7.602], [0.31, 5.913, 7.053], [3.46, 8.271, 5.927], [10.135, 0.595, 14.414], [8.858, 8.914, 8.753], [5.643, 9.071, 8.535], [2.847, 8.846, 10.759], [2.117, 8.838, 8.353], [7.311, 4.863, 5.264], [4.976, 3.59, 5.212], [1.847, 2.175, 7.556], [2.095, 8.552, 6.754], [9.375, 7.483, 9.314], [8.471, 9.041, 14.497], [7.664, 0.502, 9.969], [9.296, 1.217, 6.094], [9.52, 6.436, 12.283], [3.188, 3.884, 9.301], [4.357, 10.012, 8.853], [9.771, 6.56, 8.079], [8.207, 6.623, 10.042], [6.4, 3.652, 8.045], [5.002, 7.804, 6.002], [8.697, 2.614, 5.518], [0.088, 7.74, 10.363], [8.28, 0.032, 5.545], [10.224, 0.406, 10.057], [8.46, 0.343, 12.501], [3.405, 6.168, 10.619], [8.988, 0.045, 9.077], [7.232, 0.653, 11.532], [1.718, 7.191, 12.375], [6.719, 10.214, 5.949], [3.318, 1.574, 5.69], [5.481, 2.404, 7.474], [1.155, 1.537, 12.012], [9.397, 10.004, 13.538], [8.514, 4.124, 6.076], [2.27, 0.68, 9.782], [6.064, 8.851, 5.324], [6.366, 3.68, 11.205], [7.077, 7.489, 12.199], [1.253, 4.799, 7.786], [3.101, 7.47, 11.536], [6.644, 2.278, 21.797], [8.716, 7.646, 15.977], [8.108, 2.276, 23.189], [5.342, 0.766, 15.958], [5.235, 4.099, 19.858], [1.391, 5.779, 21.8], [1.391, 9.283, 21.796], [1.394, 2.282, 21.806], [9.366, 9.292, 21.599], [4.155, 7.532, 23.555], [7.438, 5.515, 18.569], [10.123, 4.035, 19.75], [4.673, 5.824, 17.817], [6.961, 4.024, 23.619], [4.118, 9.293, 21.6], [10.127, 1.953, 15.863], [7.997, 7.635, 19.785], [4.153, 4.03, 23.566], [5.531, 7.527, 22.09], [8.113, 5.775, 23.188], [8.25, 8.834, 17.581], [1.716, 7.531, 23.608], [9.369, 2.279, 21.607], [5.525, 0.529, 22.089], [3.934, 2.205, 19.624], [0.371, 9.235, 17.898], [2.738, 3.914, 19.882], [10.775, 0.532, 22.091], [5.326, 0.652, 19.961], [6.604, 7.571, 18.259], [9.246, 9.215, 19.373], [6.966, 7.526, 23.615], [3.614, 5.808, 19.596], [3.448, 1.575, 16.366], [8.113, 9.28, 23.185], [1.279, 3.725, 18.299], [8.029, 0.357, 19.236], [5.574, 4.256, 15.934], [2.863, 5.779, 23.185], [6.64, 9.278, 21.8], [2.862, 2.28, 23.194], [9.401, 4.03, 23.562], [5.015, 2.301, 17.831], [1.709, 0.529, 23.618], [10.492, 0.432, 19.969], [5.217, 7.475, 19.903], [10.567, 7.527, 19.944], [1.406, 1.085, 16.268], [9.4, 0.528, 23.564], [9.852, 6.681, 17.613], [10.555, 4.054, 16.674], [9.203, 5.962, 19.447], [6.958, 0.529, 23.614], [3.267, 10.249, 17.566], [4.151, 0.532, 23.562], [1.712, 4.033, 23.62], [10.778, 7.532, 22.087], [9.061, 2.077, 19.517], [4.151, 9.449, 19.368], [10.777, 4.028, 22.094], [2.868, 7.814, 19.087], [9.368, 5.781, 21.603], [9.405, 7.533, 23.556], [4.12, 5.776, 21.603], [2.862, 9.283, 23.184], [4.118, 2.284, 21.608], [5.525, 4.025, 22.094], [7.454, 2.737, 18.51], [6.642, 5.774, 21.803], [6.68, 0.848, 17.618], [2.649, 4.907, 14.318], [6.955, 6.977, 16.318], [3.789, 5.231, 15.993], [1.711, 5.647, 18.718], [2.754, 0.364, 19.983], [3.358, 2.018, 14.366], [1.438, 0.355, 18.369], [1.251, 7.411, 17.97], [5.83, 2.479, 14.365], [2.122, 6.58, 16.257], [8.216, 1.336, 16.394], [10.388, 1.976, 18.042], [6.54, 9.993, 14.805], [2.431, 2.073, 18.297], [1.986, 2.858, 13.248], [5.764, 9.406, 18.072], [2.793, 3.719, 16.746], [10.34, 8.985, 12.698], [0.359, 3.346, 14.299], [6.098, 4.151, 17.961], [9.988, 6.551, 14.888], [2.247, 4.108, 11.776], [0.819, 5.202, 15.207]]}, "run_times": ["melt and quench of 2 cells with the learned potential PET-MAD, 64 runs (165 atoms): 2,189 to 5,012 s each on 4 vCPUs (AMD EPYC, Intel Xeon).", "r²SCAN relaxation, 127 runs (165 atoms): 136 to 1,533 s each on 16 vCPUs (AMD EPYC, Intel Xeon).", "HSE06 single point, 4 runs (165 atoms): 758 to 1,166 s each on 16 vCPUs (Intel Xeon)."]}